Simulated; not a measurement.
{"formula": "RbPuGeS4", "space_group": "P-1", "property": "electric field gradients and quadrupole couplings", "method": {"name": "r²SCAN+rVV10", "program": "dft", "known_error": "In our tests on 74 crystals, none a known magnet or with a U, 83 quadrupole couplings lay typically 10% from the measured ones, but small ones can be far off, and in four salts with nearly degenerate d orbitals Fe's Mössbauer splittings were mostly 1.6 to 3 times too large."}, "notes": ["The gradients are for atoms at rest. Vzz is the tensor's principal value of largest size. A coupling is the size of eQVzz/h, for the isotope's tabulated quadrupole moment Q (Stone, IAEA, INDC(NDS)-0833, 2021). A site's number counts its element's sites in the structure's order.", "Spin–orbit coupling is left out, which can move the gradients at and beside Pu. In our tests it moved some heavy elements' by next to nothing, and Bi's in Bi₂Se₃ by over half.", "The gradients are those of the magnetic state, whose order, uneven filling of the orbitals or slight distortion can give a site a gradient or an asymmetry that the structure's symmetry forbids. Where it makes a site's atoms differ, the largest is given. An NQR line leaves out the hyperfine field of that order, which would split it.", "The remaining notes are on the crystal's structure and ground state.", "A partly filled 5f shell has several states in r²SCAN, and a calculation can end in one that is up to 0.1 eV per atom above the lowest, with another gap and another ranking of the magnetic orders. An order of the 5f electrons can distort a crystal far more here than it really does: in our tests it strained a cubic one by 3.5%.", "r²SCAN puts the filled 5f levels of plutonium too high and the empty ones too low, so the real gap may be much wider than r²SCAN's.", "With spin–orbit coupling a gap in r²SCAN+rVV10 is usually too narrow, so it needn't be nearer the real one than the gap without.", "r²SCAN+rVV10 can choose the wrong magnetic order, or give one to a crystal that really has none."], "caution": "Some of these results are doubtful; see the notes after them.", "values": {"sites": {"Rb": {"Vzz_1e21_V_per_m2": 2.55, "asymmetry": 0.26, "Vzz_axis": "at 57° to its shortest bond (to S)", "isotope": "87Rb", "quadrupole_coupling_size_MHz": 8.22, "highest_NQR_line_MHz": 4.16}, "Pu": {"Vzz_1e21_V_per_m2": null}, "Ge": {"Vzz_1e21_V_per_m2": -3.06, "asymmetry": 0.43, "isotope": "73Ge", "quadrupole_coupling_size_MHz": 14.5, "highest_NQR_line_MHz": 2.38}, "S1": {"Vzz_1e21_V_per_m2": 14.6, "asymmetry": 0.14, "isotope": "33S", "quadrupole_coupling_size_MHz": 24.6, "highest_NQR_line_MHz": 12.3}, "S2": {"Vzz_1e21_V_per_m2": 12.4, "asymmetry": 0.2, "isotope": "33S", "quadrupole_coupling_size_MHz": 20.7, "highest_NQR_line_MHz": 10.4}, "S3": {"Vzz_1e21_V_per_m2": 11.8, "asymmetry": 0.04, "isotope": "33S", "quadrupole_coupling_size_MHz": 19.8, "highest_NQR_line_MHz": 9.89}, "S4": {"Vzz_1e21_V_per_m2": 13.5, "asymmetry": 0.04, "isotope": "33S", "quadrupole_coupling_size_MHz": 22.7, "highest_NQR_line_MHz": 11.4}}}, "structure": {"cell": {"a": 6.583, "b": 6.702, "c": 8.9, "alpha": 89.36, "beta": 71.72, "gamma": 84.15}, "sites": [["Rb", "2i", 0.2376, 0.2517, 0.0602], ["Pu", "2i", 0.2669, 0.2901, 0.5507], ["Ge", "2i", 0.2803, 0.7504, 0.3235], ["S", "2i", 0.0759, 0.7676, 0.171], ["S", "2i", 0.0787, 0.7237, 0.5737], ["S", "2i", 0.4783, 0.5165, 0.7241], ["S", "2i", 0.488, 0.995, 0.3]], "relaxed_in": "r²SCAN+rVV10", "starting_structure": "a calculated one from the Alexandria database"}, "ground_state": {"method": "r²SCAN+rVV10", "program": "dft", "energy_above_hull_meV_per_atom": 0, "magnetic_order": "ferromagnetic", "kind_of_order_is_decided_in_this_method": false}, "notes_on_the_results": {"notes": ["In 10²¹ V/m², Vzz comes out as +17.1 (asymmetry 0.86) at Pu. That isn't given as a value, since the f shell may be partly filled, and this calculation can't be relied on for which of its orbitals are filled.", "Where the asymmetry is near 1, Vzz's sign and axis say little.", "The remaining notes are on the crystal's structure and ground state.", "The crystal's relaxation began in space group P2_1/m with 14 atoms in the primitive cell, and didn't keep that symmetry.", "The ground state's moments on plutonium are the spins alone, without the orbital moments that spin–orbit coupling brings. The real moments on plutonium, and their order, may be quite different, or they may vanish.", "The magnetic order is undecided, since an order that lay near or below parallel spins in rougher runs has no final run on this structure."]}, "run_times": {"this_property": ["r²SCAN+rVV10 single point with electric field gradients (28 atoms, 60 k-points, spin-polarised): 3.1 min on 16 vCPUs (Intel Xeon)."]}}